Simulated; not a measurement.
{"material": "amorphous SiO₂/largely crystalline HfO₂ with an oxide layer of 75% Al and 25% Eu", "family": "dipole layers between amorphous silica and largely crystalline hafnia", "design": {"dopant": "Eu", "codopant": "Al", "share": 75}, "added_cations_1e14_per_cm2": {"Al": 5.44, "Eu": 1.81}, "method": "Learned potentials made this structure. NEP89 quenched the two films, and PET-MAD relaxed them, and then, with every mass set to 25 u, melted the middle of the stack at 5000 K, held it at 3200 K for 4.5 ps, cooled it to 1400 K in 9 ps and then to 100 K, and relaxed it. r²SCAN in VASP at 420 eV (PAW, Γ point, dipole correction) then relaxed it for up to 12 steps, towards 0.12 eV/Å. Atoms tagged 0 stayed where the potentials put them, and those tagged 2 moved as one body. A threshold shift is the vacuum step of a blank, which is the same stack with a layer of HfO₂, less this stack's. The learned potential is poor for open 4f shells, so it melted Y in place of Eu, and only the DFT relaxation tells the two apart. There Eu is trivalent, with its 4f electrons held in the core, so their levels are left out of the gap. Our DFT code has no PAW file of Eu, Gd or Yb with 4f in the core, so VASP calculated these cells. The undoped ones are our DFT code's.", "check_against_measurements": "This method missed its check: for six elements, differences between mean shifts were 0.32 V off, where 0.25 was allowed and predicting no change gives 0.44. That supports a large change's direction, and not its size. The other quantities are unchecked. Measured with Al alone, in other stacks: +40 mV for each 10¹⁴/cm² (Suarez-Segovia et al., IEEE Electron Device Letters), and +0.12 V for 0.56 nm of its oxide (Zheng et al., IEEE Transactions on Electron Devices, 2022). No measured shift was compared for Eu.", "limits": "There is no silicon channel, gate metal or fixed charge, and the layer was put at the interface by hand. The potentials have no explicit long-range electrostatics. PET-MAD's energies favour large dipoles more than r²SCAN's do, so it probably exaggerates differences between layers. The slab's free faces can set its gap. The melt's height is fixed by an assumed volume for each oxide, which the added thickness mostly repeats.", "note": "This is one small glass. Its step scatters from glass to glass by 0.6 to 1.2 V, depending on the layer, so only the mean of many is a prediction. A state's shares are of its weight inside VASP's PAW spheres, and another division would give other shares.", "zero_of_the_shifts": "The blank only adds HfO₂ to HfO₂, which should shift nothing, yet its vacuum step lies 0.26 ± 0.05 V from that of the stack with no layer, for an unknown cause. So the zero of these shifts is unsure by about that much, and those from the blank were mostly more negative than the measured ones.", "threshold_shift_of_all_cells_V": {"mean": 0.061, "standard_error": 0.088, "cells": 125, "mean_from_the_stack_with_no_layer": 0.329}, "r2SCAN": {"vacuum_step_hafnia_less_silica_eV": -2.827, "slab_gap_eV": 3.326, "highest_filled_state_shares": {"Si": 0.0, "O": 0.99, "Hf": 0.0, "Eu": 0.0, "Al": 0.0}, "lowest_empty_state_shares": {"Si": 0.0, "O": 0.14, "Hf": 0.86, "Eu": 0.0, "Al": 0.0}, "threshold_shift_V": 0.425, "largest_force_left_eV_per_angstrom": 0.518, "dopants": {"Al": {"effective_coordination_number": 4.24, "oxygen_bond_angstrom": 1.82, "share_of_its_oxygens_on_Si": 0.65, "share_of_its_oxygens_on_Hf": 0.4}, "Eu": {"effective_coordination_number": 5.07, "oxygen_bond_angstrom": 2.297, "share_of_its_oxygens_on_Si": 0.58, "share_of_its_oxygens_on_Hf": 0.5}}, "Si_O_Si_bridges": 40, "oxygens_on_one_Si": 16, "O_O_bonds": 0}, "structure_from_the_learned_potentials": {"cell_angstrom": [10.5, 10.5, 29.0], "elements": "Si O O O O O Si Si Si O O Si O O O O Si O Si O O Si Si O O O Si O O Si O O Si Si O Si O Si O O Si Si Si O O O O O Si O O O O O O O O O Si O O O Si O Si O Si O O O Si O Hf Hf Hf O O O O O O O O O O O O Hf Hf Hf O O Hf Hf Hf O Hf Hf O Hf Hf O O O O O Hf O O O Hf Hf O Hf O O O Hf O Hf O O O O O O O O Hf O O O O O O Hf Hf Hf O Hf O O O O O O O O O Eu Eu O Al Al O O O Al O O Al O Al Al", "tags": "11100010111010010101100000010100011110001100100101010010101101101001010122221122211221111112112221212121112211112111221221111222221221212221112211111111111111111111", "positions_angstrom": [[9.541, 5.794, 11.523], [8.946, 5.406, 10.07], [4.048, 0.935, 10.213], [1.648, 9.165, 5.778], [3.771, 7.743, 5.401], [7.476, 1.032, 6.042], [2.708, 1.382, 14.431], [8.667, 5.42, 8.455], [9.09, 4.998, 14.364], [1.82, 0.211, 13.806], [8.934, 4.93, 12.761], [5.131, 8.196, 6.188], [8.48, 2.096, 11.07], [7.151, 5.95, 8.335], [3.136, 3.356, 7.344], [6.15, 7.627, 14.766], [9.757, 3.975, 6.432], [10.436, 5.576, 15.073], [4.71, 3.02, 7.316], [5.634, 2.805, 11.742], [1.887, 4.457, 9.41], [0.182, 9.459, 6.394], [2.316, 7.725, 6.097], [6.136, 0.165, 8.064], [9.752, 8.157, 6.057], [8.655, 4.036, 7.621], [6.038, 0.501, 6.504], [10.212, 1.68, 12.892], [9.465, 2.635, 5.627], [1.994, 4.657, 10.995], [4.958, 1.707, 6.378], [1.26, 6.576, 5.678], [10.224, 6.617, 6.242], [3.339, 7.348, 11.613], [3.842, 1.85, 13.363], [6.971, 1.873, 11.742], [4.783, 9.65, 13.975], [5.891, 5.716, 7.346], [1.317, 1.88, 8.645], [0.708, 3.971, 7.149], [5.455, 1.108, 9.377], [6.276, 5.914, 14.867], [0.189, 0.71, 8.804], [9.818, 6.382, 7.814], [6.849, 8.648, 12.373], [0.458, 9.828, 7.97], [9.933, 0.17, 5.679], [6.531, 0.781, 10.558], [9.016, 1.282, 6.395], [2.668, 3.318, 11.634], [6.062, 6.858, 6.172], [0.06, 0.559, 10.375], [9.345, 1.273, 8.016], [4.539, 5.926, 8.237], [3.561, 7.709, 10.05], [2.402, 7.455, 7.707], [9.2, 7.351, 11.974], [9.585, 5.311, 5.504], [9.589, 1.0, 11.587], [3.098, 5.715, 11.573], [4.741, 8.423, 7.758], [2.25, 8.245, 12.34], [8.437, 8.659, 12.613], [5.104, 2.772, 8.86], [5.577, 8.427, 13.344], [5.697, 9.625, 5.681], [1.774, 3.389, 8.214], [0.604, 5.322, 11.509], [5.662, 4.224, 6.746], [5.617, 5.107, 13.704], [3.788, 7.325, 8.514], [4.7, 7.432, 12.464], [4.354, 4.411, 23.16], [7.854, 9.663, 23.178], [6.104, 1.746, 22.063], [7.854, 0.631, 21.785], [9.72, 0.875, 15.45], [8.966, 9.354, 16.645], [6.106, 8.369, 23.547], [4.355, 3.158, 21.575], [7.858, 8.412, 21.592], [7.282, 7.685, 17.545], [3.304, 0.7, 15.84], [6.102, 5.558, 23.592], [6.101, 0.312, 23.599], [2.318, 4.36, 19.622], [4.366, 1.89, 17.944], [2.759, 5.928, 18.447], [4.353, 8.628, 19.445], [6.082, 6.076, 18.106], [6.228, 9.782, 19.375], [4.354, 0.63, 21.778], [1.564, 6.83, 15.639], [0.766, 3.083, 19.461], [4.353, 9.665, 23.175], [0.854, 0.632, 21.778], [0.854, 4.412, 23.165], [8.035, 3.062, 19.348], [4.356, 8.41, 21.591], [5.985, 0.645, 17.971], [7.852, 4.41, 23.163], [8.474, 8.828, 14.288], [2.604, 0.315, 23.596], [7.857, 1.557, 17.872], [9.411, 9.763, 19.238], [2.579, 7.256, 20.006], [2.606, 7.001, 22.072], [9.6, 3.119, 23.538], [7.274, 4.76, 18.915], [9.093, 3.448, 14.912], [4.211, 3.13, 19.514], [0.826, 8.529, 19.309], [9.607, 8.371, 23.548], [7.945, 8.372, 19.451], [1.296, 7.314, 17.786], [7.427, 1.543, 13.297], [7.854, 5.886, 21.78], [9.603, 1.749, 22.067], [6.129, 7.255, 19.941], [9.605, 7.002, 22.073], [2.606, 5.559, 23.593], [9.665, 1.875, 19.972], [6.203, 9.998, 16.251], [9.612, 7.312, 19.906], [2.56, 1.837, 19.824], [2.605, 3.119, 23.53], [0.849, 3.159, 21.581], [9.605, 0.314, 23.599], [2.604, 1.748, 22.061], [7.853, 3.159, 21.578], [0.939, 1.945, 17.701], [9.604, 5.559, 23.593], [0.856, 5.884, 21.779], [9.817, 3.902, 18.415], [0.854, 8.409, 21.591], [9.696, 0.499, 17.649], [0.854, 9.666, 23.174], [6.105, 7.001, 22.071], [6.103, 3.117, 23.532], [2.608, 0.587, 18.024], [6.108, 2.168, 19.828], [1.974, 5.074, 16.837], [4.355, 5.884, 21.774], [2.604, 8.371, 23.545], [4.23, 9.833, 17.69], [0.6, 8.457, 14.686], [7.895, 5.867, 14.983], [9.074, 9.996, 12.04], [2.051, 2.816, 14.848], [3.664, 4.288, 13.568], [0.54, 3.614, 16.147], [0.944, 9.938, 17.687], [7.402, 8.671, 15.967], [4.327, 9.67, 15.74], [3.013, 8.442, 15.403], [2.618, 5.915, 14.366], [5.694, 5.49, 16.283], [2.142, 9.026, 13.889], [4.55, 4.813, 18.638], [2.588, 9.722, 19.578], [4.01, 2.046, 11.585], [4.294, 7.244, 18.023], [8.97, 1.869, 14.099], [9.863, 9.597, 15.105]]}, "structure_after_r2SCAN": {"cell_angstrom": [10.5, 10.5, 29.0], "elements": "Si O O O O O Si Si Si O O Si O O O O Si O Si O O Si Si O O O Si O O Si O O Si Si O Si O Si O O Si Si Si O O O O O Si O O O O O O O O O Si O O O Si O Si O Si O O O Si O Hf Hf Hf O O O O O O O O O O O O Hf Hf Hf O O Hf Hf Hf O Hf Hf O Hf Hf O O O O O Hf O O O Hf Hf O Hf O O O Hf O Hf O O O O O O O O Hf O O O O O O Hf Hf Hf O Hf O O O O O O O O O Eu Eu O Al Al O O O Al O O Al O Al Al", "tags": "11100010111010010101100000010100011110001100100101010010101101101001010122221122211221111112112221212121112211112111221221111222221221212221112211111111111111111111", "positions_angstrom": [[9.595, 5.578, 11.5], [9.013, 5.273, 10.037], [3.896, 0.784, 9.922], [1.648, 9.165, 5.778], [3.771, 7.743, 5.401], [7.476, 1.032, 6.042], [2.469, 0.717, 14.362], [8.667, 5.42, 8.455], [9.092, 4.552, 14.242], [1.318, -0.476, 14.171], [8.912, 4.656, 12.654], [5.131, 8.196, 6.188], [8.225, 1.952, 11.254], [7.151, 5.95, 8.335], [3.136, 3.356, 7.344], [6.307, 7.23, 14.643], [9.757, 3.975, 6.432], [10.531, 4.928, 14.891], [4.71, 3.02, 7.316], [5.266, 2.374, 12.005], [1.882, 4.382, 9.457], [0.182, 9.459, 6.394], [2.316, 7.725, 6.097], [6.136, 0.165, 8.064], [9.752, 8.157, 6.057], [8.655, 4.036, 7.621], [6.038, 0.501, 6.504], [9.984, 1.163, 12.969], [9.465, 2.635, 5.627], [2.002, 4.414, 11.045], [4.958, 1.707, 6.378], [1.26, 6.576, 5.678], [10.224, 6.617, 6.242], [3.369, 7.044, 11.581], [3.317, 0.823, 13.008], [6.711, 1.566, 11.872], [4.942, 9.271, 13.936], [5.891, 5.716, 7.346], [1.317, 1.88, 8.645], [0.708, 3.971, 7.149], [5.384, 1.062, 9.299], [6.421, 5.53, 14.679], [0.189, 0.71, 8.804], [9.818, 6.382, 7.814], [6.901, 8.214, 12.246], [0.458, 9.828, 7.97], [9.933, 0.17, 5.679], [6.328, 0.635, 10.567], [9.016, 1.282, 6.395], [2.569, 3.011, 11.653], [6.062, 6.858, 6.172], [-0.013, 0.67, 10.38], [9.345, 1.273, 8.016], [4.539, 5.926, 8.237], [3.565, 7.586, 10.076], [2.402, 7.455, 7.707], [9.334, 7.134, 11.932], [9.585, 5.311, 5.504], [9.372, 0.796, 11.531], [3.201, 5.409, 11.509], [4.741, 8.423, 7.758], [2.226, 7.866, 12.333], [8.485, 8.432, 12.428], [5.104, 2.772, 8.86], [5.674, 8.05, 13.258], [5.697, 9.625, 5.681], [1.774, 3.389, 8.214], [0.65, 5.105, 11.599], [5.662, 4.224, 6.746], [5.904, 4.778, 13.404], [3.788, 7.325, 8.514], [4.71, 7.092, 12.451], [4.423, 3.681, 22.944], [7.924, 8.934, 22.962], [6.173, 1.017, 21.847], [7.923, -0.098, 21.57], [9.671, 0.549, 15.534], [9.121, 8.828, 16.466], [6.175, 7.639, 23.331], [4.424, 2.428, 21.359], [7.927, 7.683, 21.377], [7.371, 7.072, 17.357], [3.275, 0.09, 15.692], [6.171, 4.828, 23.377], [6.17, -0.417, 23.383], [2.429, 3.658, 19.445], [4.428, 1.214, 17.781], [2.842, 5.222, 18.256], [4.422, 7.929, 19.243], [6.137, 5.417, 17.844], [6.275, 9.058, 19.229], [4.423, -0.099, 21.562], [1.584, 6.136, 15.522], [0.858, 2.416, 19.281], [4.423, 8.935, 22.959], [0.923, -0.098, 21.563], [0.923, 3.683, 22.949], [8.097, 2.402, 19.175], [4.426, 7.681, 21.376], [6.054, -0.004, 17.885], [7.922, 3.681, 22.948], [8.626, 8.72, 14.059], [2.673, -0.415, 23.38], [7.902, 0.902, 17.784], [9.446, 9.034, 19.091], [2.653, 6.532, 19.812], [2.675, 6.271, 21.856], [9.67, 2.389, 23.322], [7.289, 4.012, 18.566], [8.889, 3.024, 14.786], [4.281, 2.464, 19.308], [0.886, 7.837, 19.126], [9.676, 7.642, 23.333], [8.011, 7.653, 19.261], [1.397, 6.666, 17.613], [7.174, 1.1, 13.386], [7.924, 5.157, 21.564], [9.672, 1.02, 21.851], [6.208, 6.493, 19.725], [9.675, 6.272, 21.857], [2.675, 4.83, 23.377], [9.756, 1.152, 19.75], [6.334, 9.459, 16.178], [9.678, 6.584, 19.717], [2.645, 1.143, 19.66], [2.674, 2.39, 23.315], [0.919, 2.429, 21.365], [9.674, -0.416, 23.384], [2.673, 1.018, 21.846], [7.923, 2.429, 21.362], [1.037, 1.285, 17.584], [9.673, 4.83, 23.377], [0.925, 5.154, 21.563], [9.865, 3.232, 18.301], [0.924, 7.68, 21.375], [9.756, -0.104, 17.609], [0.923, 8.936, 22.958], [6.174, 6.272, 21.856], [6.172, 2.387, 23.316], [2.665, -0.092, 17.874], [6.157, 1.475, 19.67], [1.95, 4.389, 16.717], [4.425, 5.154, 21.558], [2.673, 7.642, 23.329], [4.304, 9.186, 17.525], [0.547, 7.712, 14.704], [8.032, 5.539, 14.953], [8.86, 9.744, 11.602], [2.071, 2.236, 14.753], [3.954, 3.788, 13.502], [0.424, 2.906, 15.992], [0.988, 9.3, 17.596], [7.558, 8.188, 15.821], [4.382, 9.121, 15.614], [3.074, 7.899, 15.285], [2.782, 5.372, 14.276], [5.715, 4.936, 15.993], [2.023, 8.398, 13.935], [4.624, 4.129, 18.382], [2.672, 9.005, 19.399], [3.683, 1.568, 11.467], [4.357, 6.562, 17.824], [8.737, 1.37, 14.165], [10.112, 9.247, 14.95]]}, "run_times": ["melt and quench of 2 cells with the learned potential PET-MAD, 64 runs (164 atoms): 3,118 to 6,490 s each on 4 vCPUs (AMD EPYC).", "r²SCAN relaxation in VASP, 128 runs (164 atoms): 824 to 10,440 s each on 16 vCPUs (AMD EPYC, Intel Xeon).", "HSE06 single point in VASP, 4 runs (164 atoms): 1,146 to 2,116 s each on 16 vCPUs (AMD EPYC)."]}